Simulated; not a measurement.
{"formula": "Ni2Pd3Pt2", "space_group": "C2/m", "property": "relaxed structure and formation energy", "method": {"name": "r²SCAN", "program": "dft", "known_error": "On magnetic metals in our tests, it missed measured formation enthalpies by 0.08 eV per atom and volumes by 2% on average. Its competing phases and elements may have used any of our builds. Put on one zero, their energies agreed within 0.13 meV per atom in nine of ten, but about one magnetic run in fifty ended in another state."}, "notes": ["A learned potential took the relaxation's first steps, and DFT finished it. No distortion of lower symmetry was looked for, except any that an order of spins or orbitals brings, so the crystal may be unstable against one.", "The values with spin–orbit coupling rest on a further run, with no atom moved and the spins started along c. All the others leave it out.", "The hull is built from a list of measured and predicted phases of these elements, in the same method. Most of those were relaxed by a learned potential and then loosely by DFT, which in a few left the potential's cell as it was.", "In our tests the cohesive energies of 22 transition metals missed by 0.4 eV per atom on average, and a compound carries its elements' errors in proportion.", "The states at the Fermi level are averaged over about 0.1 eV.", "A label such as Pd1 counts that element's sites, in the structure's order.", "The formation energy is relative to ferromagnetic fcc Ni, fcc Pd (ferromagnetic in r²SCAN, unlike the real metal; the moments lower that metal by about 10 meV per Pd atom) and fcc Pt.", "Our list of phases has no other structure of this formula, so none was compared.", "r²SCAN can give a metal moments that are too large, or that the real one lacks, and can choose the wrong order."], "values": {"formation_energy_eV_per_atom": -0.047, "energy_above_hull_meV_per_atom": 35, "cohesive_energy_eV_per_atom": 4.76, "band_gap_eV": 0.0, "states_at_fermi_level_per_eV_per_atom": 0.81, "unenhanced_sommerfeld_coefficient_mJ_per_K2_per_mol_of_atoms": 1.92, "density_g_per_cm3": 13.95, "volume_Å3_per_atom": 14.06, "magnetic_order": "ferromagnetic", "kind_of_order_is_decided_in_this_method": true, "net_moment_μB_per_formula_unit": 3.75, "formation_energy_with_spin_orbit_eV_per_atom": -0.041, "band_gap_with_spin_orbit_eV": 0.0, "states_at_fermi_level_with_spin_orbit_per_eV_per_atom": 0.86, "dimensions_of_bonding": 3, "is_polar": false, "nearest_neighbours_Å": {"Ni–Pt": 2.59, "Ni–Pd": 2.65}, "neighbours": {"Ni": "4 Pt (1 at 2.59, 2 at 2.62 and 1 at 2.73 Å), 6 Pd at 2.65 to 2.75 Å and 2 Ni at 2.76 Å [cuboctahedron]", "Pd1": "6 Ni (4 at 2.69 and 2 at 2.71 Å), 4 Pt at 2.70 Å and 2 Pd at 2.72 Å [cuboctahedron]", "Pd2": "3 Ni (1 at 2.65 and 2 at 2.75 Å), 4 Pd (2 at 2.67, 1 at 2.69 and 1 at 2.72 Å) and 5 Pt (1 at 2.71, 2 at 2.76 and 2 at 2.78 Å) [cuboctahedron]", "Pt": "4 Ni (1 at 2.59, 2 at 2.62 and 1 at 2.73 Å), 7 Pd at 2.70 to 2.78 Å and 1 Pt at 2.92 Å [cuboctahedron]"}, "lowest_mixture_of_other_formulas": [{"formula": "NiPd2Pt", "space_group": "P4mm", "share_of_atoms": 0.857, "formation_energy_eV_per_atom": -0.073, "structure_is_by_analogy": true}, {"formula": "NiPt", "space_group": "P4/mmm", "share_of_atoms": 0.143, "formation_energy_eV_per_atom": -0.132, "structure_is_from": "the Materials Project"}], "energy_above_that_mixture_meV_per_atom": 35}, "structure": {"cell": {"a": 8.45, "b": 3.861, "c": 6.127, "beta": 100.1}, "sites": [["Ni", "4i", 0.2849, 0, 0.8548], ["Pd", "2a", 0, 0, 0], ["Pd", "4i", 0.143, 0, 0.433], ["Pt", "4i", 0.4202, 0, 0.2684]], "relaxed_in": "r²SCAN", "before_relaxation": {"source": "a calculated one from the Alexandria database", "space_group": "C2/m", "cell": {"a": 8.541, "b": 3.882, "c": 6.145, "beta": 99.19}, "sites": [["Ni", "4i", 0.2839, 0, 0.8609], ["Pd", "2a", 0, 0, 0], ["Pd", "4i", 0.1435, 0, 0.4297], ["Pt", "4i", 0.4235, 0, 0.2719]]}}, "run_times": {"relaxation_and_ground_state": ["The learned potential PET-OMat, first guess at the structure, which DFT may not use (7 atoms): 10 s on 4 vCPUs (AMD EPYC).", "r²SCAN single point, 2 runs (7 atoms): 15 s (100 k-points, spin-polarised) and 19 s (480 k-points, light settings) on 4 vCPUs (AMD EPYC).", "r²SCAN single point, 19 runs (spin-polarised): from 11 s (7 atoms, 480 k-points, light settings) to 48 s (14 atoms, 288 k-points, light settings) on 16 vCPUs, summing to 8.3 min.", "r²SCAN relaxation, 2 runs (spin-polarised, 5 steps): 22 s (7 atoms, 400 k-points) and 51 s (14 atoms, 480 k-points) on 16 vCPUs (AMD EPYC).", "r²SCAN single point with band energies (7 atoms, 972 k-points, bands at 614 k-points, spin-polarised): 36 s on 16 vCPUs (AMD EPYC).", "r²SCAN single point with density of states (7 atoms, 240 k-points, 1,920-point k-mesh for the density of states, spin-polarised): 15 s on 16 vCPUs (AMD EPYC).", "r²SCAN+SOC single point with density of states (7 atoms, 240 k-points, 1,920-point k-mesh for the density of states): 75 s on 16 vCPUs (Intel Xeon).", "Together these used 3.2 vCPU-hours."]}}